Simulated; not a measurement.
{"formula": "Tl3ScPu2Te6", "space_group": "C2/m", "property": "effective masses", "method": {"name": "r²SCAN+rVV10 without spin–orbit coupling or phonons, as the bare bands' conductivity masses, averaged over each edge's carriers at 300 K", "program": "The DFT code and BoltzTraP2 26.3.1", "known_error": "We have no test on magnets or on bands as narrow as its electrons', whose masses depend strongly on the functional, and whose real carriers often hop as small polarons."}, "notes": ["A carrier's mass is the harmonic mean over directions.", "The distance to the next band is the least at one k-point, among the states within 0.1 eV of the edge.", "The moments are held in their order, which a real crystal may have lost at 300 K. Another order, even of nearly the same energy, can halve or double a heavy mass.", "In reality an actinide's 5f bands are much changed by spin–orbit coupling and by correlation, which are left out, so the figures for any edge that is made of them are only a rough guide.", "The remaining notes are on the crystal's structure and ground state.", "A partly filled 5f shell has several states in r²SCAN, and a calculation can end in one that is up to 0.1 eV per atom above the lowest, with another gap and another ranking of the magnetic orders.", "The ground state's band edges weren't searched for again with spin–orbit coupling, so its gap with that may be too wide. The ground state's two gaps alone don't show whether spin–orbit coupling has inverted the bands.", "r²SCAN+rVV10 can choose the wrong magnetic order, or give one to a crystal that really has none."], "caution": "Some of these results are doubtful; see the notes after them.", "structure": {"cell": {"a": 7.645, "b": 13.374, "c": 8.401, "beta": 108.02}, "sites": [["Tl", "2a", 0, 0, 0], ["Tl", "4g", 0, 0.3268, 0], ["Sc", "2d", 0, 0.5, 0.5], ["Pu", "4h", 0, 0.1654, 0.5], ["Te", "4i", 0.2557, 0, 0.7179], ["Te", "8j", 0.2286, 0.3417, 0.7117]], "relaxed_in": "r²SCAN+rVV10", "starting_structure": "a calculated one from the Alexandria database"}, "values": {"electron_mass_mₑ": 10, "electron_masses_by_direction_mₑ": {"at 5° from a": 6.2, "at 5° from the normal to the ab plane": 15, "along b": 16}, "electron_density_of_states_mass_mₑ": 5.6, "effective_density_of_conduction_states_at_300_K_per_cm3": 3.3e+20, "distance_to_the_next_conduction_band_of_its_spin_eV": 0.01, "hole_mass_mₑ": 0.6, "hole_masses_by_direction_mₑ": {"normal to the ab plane": 0.43, "along b": 0.73, "along a": 0.76}, "hole_density_of_states_mass_mₑ": 0.62, "effective_density_of_valence_states_at_300_K_per_cm3": 1.2e+19, "distance_to_the_next_valence_band_of_its_spin_eV": 0.06}, "ground_state": {"method": "r²SCAN+rVV10", "program": "dft", "energy_above_hull_meV_per_atom": 4, "magnetic_order": "antiferromagnetic"}, "notes_on_the_results": {"notes": ["The gap of these bands, 0.47 eV, is well under HSE06's, 1.16, so their edges may be other states than the real ones, or have other shapes.", "The magnetic cell is twice as large as the crystal's primitive cell. That folds the bands, so the next band can be the same one, brought from another wavevector.", "The remaining notes are on the crystal's structure and ground state.", "The ground state's moments on plutonium are the spins alone, without the orbital moments that spin–orbit coupling brings. The real moments on plutonium, and their order, may be quite different, or they may vanish.", "In r²SCAN+rVV10, a gap as narrow as this crystal's is often half the real one, or less."]}, "run_times": {"this_property": ["r²SCAN+rVV10 single point with band energies, 6 runs (24 atoms, 54 k-points, spin-polarised): from 3.0 min (bands at 44 k-points) to 12 min (bands at 320 k-points) on 16 vCPUs, summing to 41 min.", "BoltzTraP2, band interpolation and Boltzmann transport (24 atoms, 20 bands, 438 irreducible k-points): 20 s on 4 vCPUs (AMD EPYC).", "Together these used 11 vCPU-hours."]}}